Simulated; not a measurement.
{"formula": "Ni4AuSe8", "space_group": "F-43m", "property": "Mössbauer parameters", "of": {"nucleus": "197Au"}, "method": {"name": "r²SCAN", "program": "dft", "known_error": "In our tests on ten salts, and no alloy, its splittings missed the measured ones by 0.4 mm/s on average, and by as much where they were small."}, "notes": ["The parameters are for atoms at rest. They are calculated with harder PAW data than usual. Velocities are for the γ ray of 77.3 keV.", "The values leave out spin–orbit coupling."], "structure": {"cell": {"a": 10.15}, "sites": [["Ni", "16e", 0.3785, 0.3785, 0.3785], ["Au", "4a", 0, 0, 0], ["Se", "16e", 0.1417, 0.1417, 0.1417], ["Se", "16e", 0.6129, 0.6129, 0.6129]], "relaxed_in": "r²SCAN", "starting_structure": "a calculated one from the Alexandria database"}, "values": {"sites": {"Au": {"isomer_shift_mm_per_s": null, "quadrupole_splitting_mm_per_s": 0}}}, "ground_state": {"method": "r²SCAN", "program": "dft", "energy_above_hull_meV_per_atom": 45, "magnetic_order": "none"}, "notes_on_the_results": {"notes": ["At Au the isomer shift comes out as +0.63 mm/s.", "By Löwdin's projections, Au's d orbitals hold 9.62 electrons. These counts move charge from anions to cations, so they compare only between sites with like neighbours, and to about 0.03 electron.", "The isomer shift is against a source in Pt, from the density at the nucleus by a straight line that is fitted to the measured shifts of 12 sites. It misses those by nearly a fifth of their range, so the shift isn't given as a value."]}, "run_times": {"this_property": ["r²SCAN single point with electric field gradients, 2 runs (13 atoms, 800 eV cutoff): 33 s (7×7×7 k-mesh) and 60 s (9×9×9 k-mesh) on 4 vCPUs (AMD EPYC).", "r²SCAN single point (13 atoms, 7×7×7 k-mesh): 21 s on 4 vCPUs (AMD EPYC).", "Together these used 7.6 vCPU-minutes."]}}